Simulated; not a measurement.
{"formula": "BaAg2SnSe4", "space_group": "I222", "property": "point defect", "of": {"defect": "N on Se's site"}, "method": {"name": "DD-RSH-CAM supercell at one k-point, with the atoms held where r²SCAN+rVV10 left them after a search in PBEsol, and corrected for its size", "program": "VASP 6.6.1, with our DFT code for the band gap and the permittivities, and pydefect 0.10.1 for the correction", "known_error": "Four deep acceptors' levels were 0.4 to 1.2 eV deeper than measured."}, "notes": ["Charges from +1 to −1 were calculated, in a supercell of 48 atoms whose images lie 11.2 Å apart. There, at one mean-value k-point, away from Γ, VASP relaxed eight defect structures with PBEsol, and then, with r²SCAN+rVV10, the best at each charge that the defect held. A relaxation stops, often at its first step in the second functional, once it is predicted to gain under 4 meV more in the first or 8 meV in the second, and that gain is counted. One that runs out of steps may have up to 50 meV left. The size correction (after Kumagai and Oba) uses a static permittivity of 10.6 to 14.5 by axis.", "Only the nearest neighbours are listed, so longer bonds may be left out.", "A shallow level's depth isn't the hybrid's own, since the model takes its mass and permittivity from the study in r²SCAN.", "The remaining notes are on the crystal's structure and ground state.", "r²SCAN+rVV10 puts Cu's and Ag's filled d levels too high, so such a compound's gap is typically 0.6 to 1.1 eV too narrow, and can close."], "caution": "Some of these results are doubtful; see the notes after them.", "structure": {"cell": {"a": 7.14, "b": 7.463, "c": 8.339}, "sites": [["Ag", "4i", 0, 0, 0.3208], ["Ba", "2b", 0.5, 0, 0], ["Sn", "2d", 0, 0.5, 0], ["Se", "8k", 0.205, 0.3019, 0.1738]], "relaxed_in": "r²SCAN+rVV10", "starting_structure": "a measured one from the Crystallography Open Database"}, "values": {"host_band_gap_eV": 1.29, "stable_charges": [0, -1], "transition_levels": [{"charges": "0/-1", "above_valence_band_eV": 0.03, "below_conduction_band_eV": 1.26, "kind": "shallow acceptor"}]}, "ground_state": {"method": "r²SCAN+rVV10", "program": "our DFT code", "energy_above_hull_meV_per_atom": 0, "magnetic_order": "none"}, "notes_on_the_results": {"notes": ["VASP then ran DD-RSH-CAM on two of the defect's structures and on the perfect cell, with the atoms held. Those are the states that were stable in r²SCAN or might become so, and the hybrid hasn't tested any other charge. The valence-band top is the perfect cell's highest level, moved by r²SCAN's step from its k-point to the true top, and the gap of 1.3 eV is DD-RSH-CAM's by our DFT code. These values leave out spin–orbit coupling, which hardly changes the ground state's gap. DD-RSH-CAM's share of exact exchange falls from 100% at short range to 14% at long range, which is the inverse of the crystal's electronic permittivity, and is half way between at 0.4 Å.", "As the Fermi level rises through the gap, the defect's charge goes from 0 to −1. (0/−1) is shallow: no deeper state of its hole was found, and a hydrogen-like model with a calculated band mass of 0.36 free-electron masses binds it by roughly 0.032 eV. No positive state was found to be stable in the gap.", "Counting from the valence-band top, the study from r²SCAN+rVV10's energies, in HSE06's gap of 0.9 eV, has (0/−1) shallow, about 0.032 eV from the valence-band top by a hydrogen-like model.", "At a charge of −1, it has 1 Sn at 2.02 Å, 2 Ag at 2.22 Å and 2 Ba at 2.88 to 3.29 Å, where Se had 1 Sn at 2.54 Å, 2 Ag at 2.57 to 2.95 Å and 2 Ba at 3.42 Å, and one Ag atom has moved 0.9 Å towards the defect's site.", "In DD-RSH-CAM some of the charge is in a band at a charge of 0, so that state is left out.", "These further numbers aren't settled. A state at a charge of 0 isn't counted, since some of the charge is in a band. If it is counted, then by DD-RSH-CAM's own states, at 0 and −1, (0/−1) lies 0.04 eV inside the valence band. The energy of so spread a hole depends on the cell. At its one k-point, the perfect crystal's highest filled level lies 0.36 eV below the valence-band top, and the hole gains up to 0.23 eV by exchange with itself."]}, "run_times": {"this_property": ["Our DFT code, r²SCAN DFPT permittivity and Born charges with their ground state (8 atoms, 192 k-points, 8×8×8 k-mesh for the density and further k-points of its own for the field's response): 73 s on 16 vCPUs (AMD EPYC).", "Our DFT code, RPA@r²SCAN dielectric matrix at one q-point with its ground state (8 atoms, 4 k-points, 927 empty bands, 150 eV screening cutoff): 28 s on 16 vCPUs (AMD EPYC).", "Our DFT code, DD-RSH-CAM single point (8 atoms, 4×4×4 k-mesh): 85 s on 16 vCPUs (AMD EPYC).", "Our DFT code, DD-RSH-CAM's screened stand-in single point with band energies (8 atoms, 4×4×4 k-mesh, bands at 1 k-point): 84 s on 16 vCPUs (AMD EPYC).", "Our DFT code, r²SCAN single point, 2 runs (8 atoms): 7 s (45 k-points) and 13 s (192 k-points) on 4 vCPUs (AMD EPYC).", "Our DFT code, r²SCAN single point with band energies, 2 runs (8 atoms, 108 k-points): 13 s (bands at 8 k-points) and 33 s (bands at 95 k-points) on 4 vCPUs (AMD EPYC).", "Our DFT code, HSE06 single point with band energies (8 atoms, 4×4×4 k-mesh, bands at 2 k-points): 62 s on 16 vCPUs (AMD EPYC).", "Our DFT code, HSE06 single point (8 atoms, 4×4×4 k-mesh): 48 s on 16 vCPUs (AMD EPYC).", "Our DFT code, r²SCAN single point with band energies (8 atoms, 96 k-points, bands at 4 k-points): 14 s on 4 vCPUs (AMD EPYC).", "Our DFT code, r²SCAN DFPT Γ-point phonons, permittivity and Born charges with their ground state (8 atoms, 192 k-points, 8×8×8 k-mesh for the density and further k-points of its own for the field's response): 1.9 min on 16 vCPUs (AMD EPYC).", "pydefect, finite-size charge corrections, 8 runs: 3 s each on 4 vCPUs (AMD EPYC), summing to 24 s.", "Its runs, timed or not, include those on the perfect crystal, and the semilocal search for the defect's structures."]}}